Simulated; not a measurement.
{"formula": "Y2MoCrSi2C", "space_group": "Cm", "property": "surface energy and work function", "of": {"face": "(2 0 -1)", "terminations": ["Cr, with Si at 0.32 Å beneath it as cut", "Y, with C at 0.73 Å beneath it as cut"]}, "method": {"name": "r²SCAN on a slab", "program": "dft", "known_error": "In our r²SCAN tests on four faces of Fe and Ni, work functions were 0.25 to 1.0 eV too low, and Fe's mean surface energy matched measurement; other magnets' are untested."}, "notes": ["The slab was started in the crystal's magnetic order, and no other was tried at the face.", "The surface stress is rough: in our test on one face of a metal, it went from 0.8 to 1.9 N/m with the mesh and the thickness.", "The moments are sizes, for each element's outermost atoms, however deep those lie. Each is within a sphere whose radius is about 0.4 of its atom's shortest bond, so a change in that bond at the face changes the value by that alone.", "The cut breaks 22.4 Y–Si (2.98 to 3.04 Å), 17.9 Y–Cr (3.22 to 3.24 Å), 4.5 Cr–C (1.89 Å) and 4.5 Y–Mo (3.34 Å) bonds per nm², for the two new faces together.", "The slab's two sides differ, so its energy and stress are their means, and any pair of numbers is in the order of the terminations.", "The slab is bare and stoichiometric. A learned potential (PET-OMat) chose its cut and starting positions, from which r²SCAN relaxed it, with its middle held. A reconstruction may have been missed, and no other thickness was tried.", "The remaining notes are on the crystal's structure and ground state.", "r²SCAN puts the magnetic metals Cr, Fe and Co too low in energy beside many of their compounds, so one that has been made can seem unstable, most of all where that element is among its competing phases.", "r²SCAN can give a metal moments that are too large, or that the real one lacks, and can choose the wrong order."], "caution": "Some of these results are doubtful; see the notes after them.", "structure": {"cell": {"a": 10.856, "b": 3.795, "c": 7.067, "beta": 125.76}, "sites": [["Y", "2a", 0, 0, 0], ["Y", "2a", 0.1461, 0, 0.5878], ["Mo", "2a", 0.3676, 0, 0.2135], ["Cr", "2a", 0.7782, 0, 0.3727], ["Si", "2a", 0.4318, 0, 0.6195], ["Si", "2a", 0.7039, 0, 0.962], ["C", "2a", 0.5801, 0, 0.2973]], "relaxed_in": "r²SCAN", "starting_structure": "a calculated one from the Open Quantum Materials Database", "slab": {"atoms": 56, "thickness_A": 10.6, "surface_cell": {"a": 3.79, "b": 23.52, "gamma": 90.0}}}, "values": {"mean_surface_energy_J_per_m2": 2.23, "work_function_eV": [4.3, 2.52], "mean_tensile_surface_stress_averaged_over_directions_N_per_m": 0.3, "outer_atoms_move_out_from_slab_middle_A": [{"Cr": 0.02}, {"Y": -0.09}], "moment_within_spheres_of_topmost_atoms_μB": [{"Cr": 3.26}, {"Cr": 1.07}], "their_moment_within_spheres_in_the_crystal_μB": [{"Cr": 1.13}, {"Cr": 1.13}]}, "ground_state": {"method": "r²SCAN", "program": "dft", "energy_above_hull_meV_per_atom": 23, "magnetic_order": "antiferromagnetic", "kind_of_order_is_decided_in_this_method": false}, "notes_on_the_results": {"notes": ["The final run, on a finer mesh than the relaxation's, leaves forces of up to 0.10 eV/Å, so the moves are rough.", "Another cut of this face gives 2.14 J/m², as the mean of its two sides.", "The remaining notes are on the crystal's structure and ground state.", "The magnetic order is undecided, since the lowest states are too close to rank with confidence."]}, "run_times": {"this_property": ["The learned potential PET-OMat, first guess at the structure, which DFT may not use (28 atoms): 9 s on 4 vCPUs (AMD EPYC).", "The learned potential PET-OMat, screening and relaxations of candidate slabs, 4 runs: from 45 s (at most 96 atoms, 1 face) to 1.7 min (at most 158 atoms, 6 faces) on 16 vCPUs, summing to 5.1 min.", "r²SCAN relaxation in a fixed cell, 5 runs (spin-polarised, cell with vacuum): from 3.3 min (28 atoms, 100 k-points, 5 steps) to 19 min (84 atoms, 20 k-points, 9 steps) on 16 vCPUs (AMD EPYC), summing to 52 min.", "r²SCAN single point, 8 runs (spin-polarised): from 2.0 min (28 atoms, 450 k-points) to 11 min (84 atoms, 30 k-points, cell with vacuum) on 16 vCPUs, summing to 45 min.", "Together these used 27 vCPU-hours.", "These runs were for 5 cuts of its faces together."]}}